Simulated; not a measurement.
{"formula": "GdScO3", "space_group": "Pnma", "property": "the electronic and static permittivities, Born charges and optical vibrations at Γ", "method": {"name": "the dielectric response, starting from the crystal as relaxed in PBE+D3", "program": "our DFT code", "run_in": "PBE+D3", "as_run": ["Our DFT code calculated the response to a field and the vibrations at Γ by perturbation theory in PBE+D3, for the relaxed crystal, in its magnetic order."], "by_quantity": ["birefringence: PBE+D3, of the electrons alone, at long wavelengths; in size", "refractive index: PBE+D3, of the electrons alone, at long wavelengths"], "in_general": "Perturbation theory gives the electronic permittivity and, except in most magnets, the Born charges. Where it can't take the ground state's functional, another stands in. Harmonic vibrations give the ions' part. Against measurements, r²SCAN's electronic permittivity was typically 5% off (HSE06's 2%), at worst 31% high or 66% low, and the top frequency 3%. Across 120 crystals, r²SCAN's static permittivity was typically 4% off below 20, and 21% above. Our DFT code gives the electrons' response and force constants. A repeat uses VASP. Our own scripts take slopes where runs give only forces or Berry phases, impose symmetry and sum rules, find the modes, and apply Gonze and Lee's formulas."}, "notes": ["Our DFT code calculated the response to a field and the vibrations at Γ by perturbation theory in PBE+D3, for the relaxed crystal, in its magnetic order."], "values": {"electronic_permittivity": 4.99, "static_permittivity": 28.6, "refractive_index": 2.234, "birefringence": 0.061, "lowest_optical_vibration_at_Γ_in_cm⁻¹": 82, "highest_vibration_at_Γ_without_the_longitudinal_shift_in_cm⁻¹": 652, "highest_vibration_at_Γ_with_the_longitudinal_shift_in_cm⁻¹": 660}, "structure": {"cell": {"a": 5.744, "b": 7.938, "c": 5.473}, "sites": [["Gd", "4c", 0.0605, 0.25, 0.4821], ["Sc", "4a", 0, 0, 0], ["O", "4c", 0.4496, 0.25, 0.623], ["O", "8d", 0.1951, 0.5642, 0.6925]], "relaxed_in": "PBE+D3", "starting_structure": "a measured one from the Crystallography Open Database"}, "notes_on_the_results": {"notes": ["Electronic permittivity ε∞, with the ions held: 5.06 along a, 4.82 along b and 5.09 along c, with a mean of 4.99. Well below the gap and above the vibrations, the mean gives a refractive index of 2.234, and the birefringence is 0.061.", "Born charges in e, as means over directions: Gd +3.96 (principal values +3.60, +3.94 and +4.35), Sc +4.07, O1 −2.70 (principal values −3.06, −3.06 and −1.98), O2 −2.67 (principal values −3.30, −2.55 and −2.15).", "Static permittivity, with the ions free and the cell held: 24.6 along a, 32.6 along b and 28.7 along c, with a mean of 28.6. Of the 23.7 that the ions add to the mean, 5.90 comes from the vibration at 119 cm⁻¹ (kinetic energy 70% O, 19% Gd and 10% Sc), 4.00 from that at 163 cm⁻¹ (56% O, 28% Gd and 15% Sc) and 2.18 from that at 188 cm⁻¹ (42% O, 33% Gd and 25% Sc). The lowest vibration that adds 0.1 or more is at 94 cm⁻¹ (82% Gd and 13% Sc), and adds 0.32. The polar vibrations' mean frequency, weighted by what each adds and taken over inverse squares, is 171 cm⁻¹.", "Optical vibrations at Γ, without the longitudinal shift, run from 82 to 652 cm⁻¹, and number 57. The lowest one's kinetic energy is 76% Gd and 18% O, and the highest one's 100% O. With the field that a long polar wave brings, the highest frequency in any direction is 660 cm⁻¹, and that vibration's kinetic energy is 76% O and 20% Sc."]}, "run_times": {"this_calculation": ["Our DFT code, PBE+D3 DFPT Γ-point phonons, permittivity and Born charges with their ground state (20 atoms, 36 k-points, 144-point k-mesh for the field's response in a reduced basis, spin-polarised): 8.4 min on 16 vCPUs (AMD EPYC)."]}}